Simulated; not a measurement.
{"formula": "Ce2CoNi2", "space_group": "C2/m", "property": "electric field gradients and quadrupole couplings", "method": {"name": "r²SCAN", "program": "our DFT code", "known_error": "In our tests on 74 crystals, none a known magnet or with a U, 83 quadrupole couplings lay typically 10% from the measured ones, but small ones can be far off, and in four salts with nearly degenerate d orbitals Fe's Mössbauer splittings were mostly 1.6 to 3 times too large."}, "notes": ["The gradients are for atoms at rest. Vzz is the tensor's principal value of largest size. A coupling is the size of eQVzz/h, for the isotope's tabulated quadrupole moment Q (Stone, IAEA, INDC(NDS)-0833, 2021).", "Spin–orbit coupling is left out, which can move the gradients at and beside Ce. In our tests it moved some heavy elements' by next to nothing, and Bi's in Bi₂Se₃ by over half.", "The gradient at Ni is less sure than the known error says. In our repeats of gradients over 0.3 × 10²¹ V/m² that passed our other checks, our DFT code's and VASP's sizes differed by over a quarter at 17 of 48 sites of Ni and 12 of 44 of Ir, against 4% of all others.", "The gradients are those of the magnetic state, whose order, uneven filling of the orbitals or slight distortion can give a site a gradient or an asymmetry that the structure's symmetry forbids. Where it makes a site's atoms differ, the largest is given. An NQR line leaves out the hyperfine field of that order, which would split it.", "The remaining notes are on the crystal's structure and ground state.", "r²SCAN leaves the 4f electron of trivalent Ce at the Fermi level, which can make an insulator a metal. A partly filled 4f shell has several states in r²SCAN, and a calculation can end in one that is up to 0.1 eV per atom above the lowest. r²SCAN puts the magnetic metals Cr, Fe and Co too low in energy beside many of their compounds, so one that has been made can seem unstable, most of all where that element is among its competing phases.", "r²SCAN can give a metal moments that are too large, or that the real one lacks, and can choose the wrong order."], "caution": "Some of these results are doubtful; see the notes after them.", "values": {"sites": {"Ce": {"Vzz_1e21_V_per_m2": null}, "Co": {"Vzz_1e21_V_per_m2": 14.9, "asymmetry": 0.33, "Vzz_axis": "towards a neighbouring Ce", "isotope": "59Co", "quadrupole_coupling_size_MHz": 151, "highest_NQR_line_MHz": 32.0}, "Ni": {"Vzz_1e21_V_per_m2": 13.4, "asymmetry": 0.09, "isotope": "61Ni", "quadrupole_coupling_size_MHz": 52.3, "highest_NQR_line_MHz": 26.2}}}, "structure": {"cell": {"a": 8.382, "b": 4.512, "c": 4.821, "beta": 109.1}, "sites": [["Ce", "4i", 0.1779, 0, 0.699], ["Co", "2a", 0, 0, 0], ["Ni", "4i", 0.4708, 0, 0.7426]], "relaxed_in": "r²SCAN", "starting_structure": "a calculated one from the Alexandria database"}, "ground_state": {"method": "r²SCAN", "program": "our DFT code", "energy_above_hull_meV_per_atom": 63, "magnetic_order": "ferrimagnetic", "kind_of_order_is_decided_in_this_method": false}, "notes_on_the_results": {"notes": ["In 10²¹ V/m², Vzz comes out as +19.3 (asymmetry 0.74) at Ce. That isn't given as a value, since the f shell may be partly filled, and this calculation can't be relied on for which of its orbitals are filled.", "By Löwdin's projections, Co's d orbitals hold 7.89 electrons, and dxy + dx²−y² − (dxz + dyz)/2 − dz² is +0.05, with z along the axis of Vzz. These counts move charge from anions to cations, so they compare only between sites with like neighbours, and to about 0.03 electron. A positive imbalance makes Vzz more positive, but uneven p orbitals, which aren't counted, often outweigh it.", "At Ni, a coarser mesh of k-points may change the gradient by up to a quarter, or by 0.04 × 10²¹ V/m² where it is small.", "The remaining notes are on the crystal's structure and ground state.", "The magnetic order is undecided, since the lowest states are too close to rank with confidence."]}, "run_times": {"this_property": ["Our DFT code, r²SCAN single point with electric field gradients, 2 runs (5 atoms, spin-polarised): 63 s (2,160 k-points) and 2.7 min (4,860 k-points) on 16 vCPUs (AMD EPYC).", "Our DFT code, r²SCAN single point (5 atoms, 1,080 k-points, spin-polarised): 39 s on 16 vCPUs (AMD EPYC).", "Together these used 70 vCPU-minutes."]}}